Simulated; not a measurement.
{"series": "A free film of cubic (fluorite, Fm-3m) CeO2 with (111) faces, 5 layers of cations thick, at its crystal's own lattice, with n × (O replaced by 2 F) on each face of the cell", "what_changes": "the number n", "about": "These values are gathered from the members' own records, and the series may have further members that aren't given here. A pair of members is compared in the methods that have both. The methods disagree on it if two put it in opposite orders, each by more than any stated margin, and it's otherwise too close to tell if one is within that margin. Signs are counted likewise. A percentage is null where the mean size is within the margin. Agreement between methods doesn't show that they're right.", "quantities": [{"quantity": "the mean surface energy of its two faces, against free HF and H2O at 0 K, in J/m²", "methods_and_checks": ["Single points, in VASP unless another code is named, on r²SCAN+rVV10 structures that the learned potential PET-MAD searched, at 0 K with static nuclei. One-shot HSE06 is HSE06's energy and levels on r²SCAN+rVV10's orbitals, without self-consistency. It hasn't been checked against measurements. A search with twice the effort, from another seed, found a lower form, by over 0.02 J/m², in 3 of 34 films with an ending or moved ions that keep their phase. The largest gain was 0.09 J/m², or 8% of their mean surface energy. The records give the forms so found, but a film with no such start may have missed as much."], "members": [{"member": "n = 1", "r²SCAN+rVV10": 0.525, "r²SCAN": 0.323, "PBEsol": 0.349, "LDA": 0.476, "one-shot HSE06": 0.271}, {"member": "n = 3", "r²SCAN+rVV10": -0.408, "r²SCAN": -0.528, "PBEsol": -0.321, "LDA": -0.448, "one-shot HSE06": -0.39}], "agreement": {"margin": 0.02, "all methods": {"on_each_member's_sign": {"agree": 2, "disagree": 0}, "on_each_pair's_order": {"agree": 1, "disagree": 0}}, "r²SCAN against r²SCAN+rVV10": {"on_each_member's_sign": {"agree": 2, "disagree": 0}, "on_each_pair's_order": {"agree": 1, "disagree": 0}, "mean_difference": -0.161, "mean_absolute_difference_as_percent_of_the_mean_size": 34.5, "mean_absolute_difference_in_changes_between_members_as_percent_of_their_mean_size": 8.8}, "PBEsol against r²SCAN+rVV10": {"on_each_member's_sign": {"agree": 2, "disagree": 0}, "on_each_pair's_order": {"agree": 1, "disagree": 0}, "mean_difference": -0.0445, "mean_absolute_difference_as_percent_of_the_mean_size": 28.2, "mean_absolute_difference_in_changes_between_members_as_percent_of_their_mean_size": 28.2}, "LDA against r²SCAN+rVV10": {"on_each_member's_sign": {"agree": 2, "disagree": 0}, "on_each_pair's_order": {"agree": 1, "disagree": 0}, "mean_difference": -0.0445, "mean_absolute_difference_as_percent_of_the_mean_size": 9.5, "mean_absolute_difference_in_changes_between_members_as_percent_of_their_mean_size": 1.0}, "one-shot HSE06 against r²SCAN+rVV10": {"on_each_member's_sign": {"agree": 2, "disagree": 0}, "on_each_pair's_order": {"agree": 1, "disagree": 0}, "mean_difference": -0.118, "mean_absolute_difference_as_percent_of_the_mean_size": 29.2, "mean_absolute_difference_in_changes_between_members_as_percent_of_their_mean_size": 29.2}}}, {"quantity": "the film's energy over the compound's usual crystal, against free HF and H2O at 0 K, in meV per cation", "methods_and_checks": ["Single points, in VASP unless another code is named, on r²SCAN+rVV10 structures that the learned potential PET-MAD searched, at 0 K with static nuclei. One-shot HSE06 is HSE06's energy and levels on r²SCAN+rVV10's orbitals, without self-consistency. It hasn't been checked against measurements. A search with twice the effort, from another seed, found a lower form, by over 0.02 J/m², in 3 of 34 films with an ending or moved ions that keep their phase. The largest gain was 0.09 J/m², or 8% of their mean surface energy. The records give the forms so found, but a film with no such start may have missed as much."], "members": [{"member": "n = 1", "r²SCAN+rVV10": 167.1, "r²SCAN": 102.9, "PBEsol": 111.0, "LDA": 151.5, "one-shot HSE06": 86.2}, {"member": "n = 3", "r²SCAN+rVV10": -129.8, "r²SCAN": -168.1, "PBEsol": -102.2, "LDA": -142.7, "one-shot HSE06": -124.3}], "agreement": {"margin": 3.0, "all methods": {"on_each_member's_sign": {"agree": 2, "disagree": 0}, "on_each_pair's_order": {"agree": 1, "disagree": 0}}, "r²SCAN against r²SCAN+rVV10": {"on_each_member's_sign": {"agree": 2, "disagree": 0}, "on_each_pair's_order": {"agree": 1, "disagree": 0}, "mean_difference": -51.2, "mean_absolute_difference_as_percent_of_the_mean_size": 34.5, "mean_absolute_difference_in_changes_between_members_as_percent_of_their_mean_size": 8.7}, "PBEsol against r²SCAN+rVV10": {"on_each_member's_sign": {"agree": 2, "disagree": 0}, "on_each_pair's_order": {"agree": 1, "disagree": 0}, "mean_difference": -14.2, "mean_absolute_difference_as_percent_of_the_mean_size": 28.2, "mean_absolute_difference_in_changes_between_members_as_percent_of_their_mean_size": 28.2}, "LDA against r²SCAN+rVV10": {"on_each_member's_sign": {"agree": 2, "disagree": 0}, "on_each_pair's_order": {"agree": 1, "disagree": 0}, "mean_difference": -14.2, "mean_absolute_difference_as_percent_of_the_mean_size": 9.6, "mean_absolute_difference_in_changes_between_members_as_percent_of_their_mean_size": 0.9}, "one-shot HSE06 against r²SCAN+rVV10": {"on_each_member's_sign": {"agree": 2, "disagree": 0}, "on_each_pair's_order": {"agree": 1, "disagree": 0}, "mean_difference": -37.7, "mean_absolute_difference_as_percent_of_the_mean_size": 29.1, "mean_absolute_difference_in_changes_between_members_as_percent_of_their_mean_size": 29.1}}}, {"quantity": "the film's gap, in eV", "methods_and_checks": ["Single points, in VASP unless another code is named, on r²SCAN+rVV10 structures that the learned potential PET-MAD searched, at 0 K with static nuclei. One-shot HSE06 is HSE06's energy and levels on r²SCAN+rVV10's orbitals, without self-consistency. The crystals' ionisation energies in HSE06, one-shot or self-consistent, against 9 from photoemission on oxides and GaN: 7% off on average (our mark is 10%), and 3 are too large in size; the changes between them are 71% off (mark 50%), and 24 of 27 go the right way. This missed our marks. A search with twice the effort, from another seed, found a lower form, by over 0.02 J/m², in 3 of 34 films with an ending or moved ions that keep their phase. The largest gain was 0.09 J/m², or 8% of their mean surface energy. The records give the forms so found, but a film with no such start may have missed as much. One-shot gaps are wider than self-consistent ones by 10% in TiO2, 32% in CeO2, and within 5% of them in our other compounds that had both."], "members": [{"member": "n = 1", "r²SCAN+rVV10": 2.08, "one-shot HSE06": 4.37}, {"member": "n = 3", "r²SCAN+rVV10": 1.67, "one-shot HSE06": 4.05}], "agreement": {"margin": 0.05, "one-shot HSE06 against r²SCAN+rVV10": {"on_each_member's_sign": {"agree": 2, "disagree": 0}, "on_each_pair's_order": {"agree": 1, "disagree": 0}, "mean_difference": 2.33, "mean_absolute_difference_as_percent_of_the_mean_size": 124.5, "mean_absolute_difference_in_changes_between_members_as_percent_of_their_mean_size": 22.0}}}, {"quantity": "the crystal's ionisation energy through the film's faces, as their mean, in eV", "methods_and_checks": ["Single points, in VASP unless another code is named, on r²SCAN+rVV10 structures that the learned potential PET-MAD searched, at 0 K with static nuclei. One-shot HSE06 is HSE06's energy and levels on r²SCAN+rVV10's orbitals, without self-consistency. The crystals' ionisation energies in HSE06, one-shot or self-consistent, against 9 from photoemission on oxides and GaN: 7% off on average (our mark is 10%), and 3 are too large in size; the changes between them are 71% off (mark 50%), and 24 of 27 go the right way. This missed our marks. A search with twice the effort, from another seed, found a lower form, by over 0.02 J/m², in 3 of 34 films with an ending or moved ions that keep their phase. The largest gain was 0.09 J/m², or 8% of their mean surface energy. The records give the forms so found, but a film with no such start may have missed as much. One-shot gaps are wider than self-consistent ones by 10% in TiO2, 32% in CeO2, and within 5% of them in our other compounds that had both."], "members": [{"member": "n = 1", "r²SCAN+rVV10": 7.83, "one-shot HSE06": 8.37}, {"member": "n = 3", "r²SCAN+rVV10": 7.71, "one-shot HSE06": 8.24}], "agreement": {"margin": 0.05, "one-shot HSE06 against r²SCAN+rVV10": {"on_each_member's_sign": {"agree": 2, "disagree": 0}, "on_each_pair's_order": {"agree": 1, "disagree": 0}, "mean_difference": 0.535, "mean_absolute_difference_as_percent_of_the_mean_size": 6.9, "mean_absolute_difference_in_changes_between_members_as_percent_of_their_mean_size": 8.3}}}, {"quantity": "the energy of the change from the bare film, against free HF and H2O at 0 K, in eV for each (O replaced by 2 F)", "methods_and_checks": ["Single points, in VASP unless another code is named, on r²SCAN+rVV10 structures that the learned potential PET-MAD searched, at 0 K with static nuclei. One-shot HSE06 is HSE06's energy and levels on r²SCAN+rVV10's orbitals, without self-consistency. It hasn't been checked against measurements. A search with twice the effort, from another seed, found a lower form, by over 0.02 J/m², in 3 of 34 films with an ending or moved ions that keep their phase. The largest gain was 0.09 J/m², or 8% of their mean surface energy. The records give the forms so found, but a film with no such start may have missed as much."], "members": [{"member": "n = 1", "r²SCAN+rVV10": -1.689, "r²SCAN": -1.655, "PBEsol": -1.522, "LDA": -1.73, "one-shot HSE06": -1.695}, {"member": "n = 3", "r²SCAN+rVV10": -1.552, "r²SCAN": -1.455, "PBEsol": -1.218, "LDA": -1.557, "one-shot HSE06": -1.266}], "agreement": {"margin": 0.03, "all methods": {"on_each_member's_sign": {"agree": 2, "disagree": 0}, "on_each_pair's_order": {"agree": 1, "disagree": 0}}, "r²SCAN against r²SCAN+rVV10": {"on_each_member's_sign": {"agree": 2, "disagree": 0}, "on_each_pair's_order": {"agree": 1, "disagree": 0}, "mean_difference": 0.0655, "mean_absolute_difference_as_percent_of_the_mean_size": 4.0, "mean_absolute_difference_in_changes_between_members_as_percent_of_their_mean_size": 46.0}, "PBEsol against r²SCAN+rVV10": {"on_each_member's_sign": {"agree": 2, "disagree": 0}, "on_each_pair's_order": {"agree": 1, "disagree": 0}, "mean_difference": 0.251, "mean_absolute_difference_as_percent_of_the_mean_size": 15.5, "mean_absolute_difference_in_changes_between_members_as_percent_of_their_mean_size": 121.9}, "LDA against r²SCAN+rVV10": {"on_each_member's_sign": {"agree": 2, "disagree": 0}, "on_each_pair's_order": {"agree": 1, "disagree": 0}, "mean_difference": -0.023, "mean_absolute_difference_as_percent_of_the_mean_size": 1.4, "mean_absolute_difference_in_changes_between_members_as_percent_of_their_mean_size": 26.3}, "one-shot HSE06 against r²SCAN+rVV10": {"on_each_member's_sign": {"agree": 2, "disagree": 0}, "on_each_pair's_order": {"agree": 1, "disagree": 0}, "mean_difference": 0.14, "mean_absolute_difference_as_percent_of_the_mean_size": 9.0, "mean_absolute_difference_in_changes_between_members_as_percent_of_their_mean_size": 213.1}}}, {"quantity": "the mean surface stress, in N/m", "methods_and_checks": ["Single points, in VASP unless another code is named, on r²SCAN+rVV10 structures that the learned potential PET-MAD searched, at 0 K with static nuclei. One-shot HSE06 is HSE06's energy and levels on r²SCAN+rVV10's orbitals, without self-consistency. It hasn't been checked against measurements. A search with twice the effort, from another seed, found a lower form, by over 0.02 J/m², in 3 of 34 films with an ending or moved ions that keep their phase. The largest gain was 0.09 J/m², or 8% of their mean surface energy. The records give the forms so found, but a film with no such start may have missed as much."], "members": [{"member": "n = 1", "r²SCAN+rVV10": 1.36}, {"member": "n = 3", "r²SCAN+rVV10": -0.19}]}]}